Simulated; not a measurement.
{"formula": "Hf6CO", "space_group": "C2/m", "property": "orbital make-up of the electronic states", "method": {"name": "r²SCAN, with Löwdin's projections of the states", "program": "our DFT code", "known_error": "In our tests on 61 crystals, our DFT code and VASP agreed within 0.05 eV on a centre and 1 point on a share nine times in ten, but another choice of orbitals often changes a share by 10 to 60% of itself, and typically moves a centre by 0.1 eV, or by 0.3 for an early metal's d and 0.7 for a metal's p."}, "notes": ["Our DFT code projects the states on free atoms' orbitals, made orthogonal by Löwdin's method, and our own script averages over energy, so counts and shares are approximate.", "A shell's centre is the mean energy of the middle 80% of its filled states, over all its element's atoms, and its marks are the means around their 10% and 90% points. Its count includes its share of the bonds, so a formally empty shell has one too.", "What a shell has below the lowest energy that is counted, as in the 2s bands of N, O and F, is left out, so its count can be short.", "Energies are from the Fermi level, and states are counted down to −12 eV. A shell may have gaps between its marks, so its centre is a mean and needn't be a level. Weight in a distant band can pull a mark far out, and the centre too.", "Densities of states are of both spins, and are converged to about 5%, except beside narrow peaks and in dips. Those at the Fermi level are averaged over about 0.1 eV, so beside a steep edge they take in its tail.", "The rest of the states lies in shells that aren't named, such as most elements' outer s, or in no orbital, as between the atoms. Most metals' empty p shells aren't projected on, so their neighbours' counts and shares take in part of that weight.", "These states are calculated without spin–orbit coupling, which would split Hf 5d."], "caution": "The crystal's structure or ground state is in some doubt; see the notes after the results.", "values": {"filled_shells": {"Hf 5d": {"electrons_per_atom": 2.9, "centre_eV": -1.9, "lower_mark_eV": -5.8, "upper_mark_eV": -0.4}, "C 2p": {"electrons_per_atom": 3.3, "centre_eV": -3.81, "lower_mark_eV": -5.0, "upper_mark_eV": -1.5}, "O 2p": {"electrons_per_atom": 4.8, "centre_eV": -7.57, "lower_mark_eV": -7.8, "upper_mark_eV": -5.4}}, "states_at_the_fermi_level_per_eV_per_atom": 0.52, "mean_states_per_eV_per_atom_in_ranges_from_the_fermi_level": {"−1.5 to 0 eV": 0.81, "−0.3 to 0 eV": 0.53, "0 to 0.3 eV": 0.43, "0 to 1.5 eV": 0.67}, "shares_at_the_fermi_level_percent": {"Hf 5d": 89, "C 2p": 3, "O 2p": 1, "the rest": 7}, "states_at_the_fermi_level_per_eV_per_atom_of_its_element": {"Hf 5d": 0.61, "C 2p": 0.12, "O 2p": 0.039}}, "structure": {"cell": {"a": 5.57, "b": 9.577, "c": 5.566, "beta": 107.81}, "sites": [["Hf", "4i", 0.2482, 0, 0.7516], ["Hf", "8j", 0.2492, 0.1609, 0.2505], ["C", "2a", 0, 0, 0], ["O", "2d", 0, 0.5, 0.5]], "relaxed_in": "r²SCAN", "starting_structure": "a calculated one from the Alexandria database"}, "ground_state": {"method": "r²SCAN", "program": "our DFT code", "energy_above_hull_meV_per_atom": 97, "magnetic_order": "none"}, "notes_on_the_results": {"notes": ["Within 1.5 eV of the Fermi level the density of states, per eV and atom and averaged over about 0.1 eV, is highest (1.11) at −1.30 eV. It stays above half of that from −2.18 to −0.33 eV, which reaches beyond those 1.5 eV. Within 1.5 eV of the Fermi level it is lowest (0.40) at +0.20 eV.", "The remaining notes are on the crystal's structure and ground state.", "Another structure of this formula, one from Alexandria in space group P-31c, lies 54 meV per atom below the crystal."]}, "run_times": {"this_property": ["Our DFT code, r²SCAN single point with density of states (8 atoms, 448 k-points, 2,548-point k-mesh for the density of states): 45 s on 16 vCPUs (AMD EPYC)."]}}